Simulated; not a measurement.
{"formula": "Ge2SiF8", "space_group": "C2/m", "property": "Bader charges", "method": {"name": "r²SCAN+rVV10, with Bader's analysis of the density", "program": "our DFT code", "known_error": "In our tests on over 100 crystals, our DFT code's and VASP's mean charges of an element differed by 0.01 e in the median, and by about 0.3 e at most, in perchlorates, where our DFT code's match a calculation with all the electrons."}, "notes": ["Sites are numbered by element in the order of the structure's list, and are given only where an element's atoms differ by 0.05 e or more.", "A Bader charge is not an oxidation state: in a salt it's usually smaller, and in an alloy it also counts how the atoms share the space.", "Our own script averages the atoms' charges, and gives any maximum of the density on a bond between two like atoms of a non-metal or metalloid to those atoms.", "The remaining notes are on the crystal's structure and ground state.", "The gap of a halide in r²SCAN+rVV10 is typically 25 to 35% too narrow, by our tests."], "structure": {"cell": {"a": 9.066, "b": 6.766, "c": 4.989, "beta": 105.77}, "sites": [["Ge", "4i", 0.3525, 0, 0.7327], ["Si", "2a", 0, 0, 0], ["F", "4i", 0.1136, 0, 0.7821], ["F", "4i", 0.3989, 0, 0.1208], ["F", "8j", 0.112, 0.1762, 0.1988]], "relaxed_in": "r²SCAN+rVV10", "starting_structure": "a calculated one from the Alexandria database"}, "values": {"mean_charges_e": {"Ge": 1.59, "Si": 3.42, "F": -0.83}, "charges_of_unlike_sites_e": {"F1": -0.85, "F2": -0.75, "F3": -0.85}, "mean_basin_volumes_Å3": {"Ge": 16.7, "Si": 2.3, "F": 13.9}}, "ground_state": {"method": "r²SCAN+rVV10", "program": "our DFT code", "energy_above_hull_meV_per_atom": 30, "magnetic_order": "none"}, "run_times": {"this_property": ["Our DFT code, r²SCAN+rVV10 single point with Bader charges (11 atoms, 288 k-points): 7 s on 16 vCPUs (AMD EPYC)."]}}